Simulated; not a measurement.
{"formula": "BaUO2(PO4)F", "space_group": "P2_1/c", "property": "orbital make-up of the electronic states", "method": {"name": "r²SCAN, with Löwdin's projections of the states", "program": "our DFT code", "known_error": "In our tests on 61 crystals, our DFT code and VASP agreed within 0.05 eV on a centre and 1 point on a share nine times in ten, but another choice of orbitals often changes a share by 10 to 60% of itself, and typically moves a centre by 0.1 eV, or by 0.3 for an early metal's d and 0.7 for a metal's p."}, "notes": ["Our DFT code projects the states on free atoms' orbitals, made orthogonal by Löwdin's method, and our own script averages over energy, so counts and shares are approximate.", "A shell's centre is the mean energy of the middle 80% of its filled states, over all its element's atoms, and its marks are the means around their 10% and 90% points. Its count includes its share of the bonds, so a formally empty shell has one too.", "What a shell has below the lowest energy that is counted, as in the 2s bands of N, O and F, is left out, so its count can be short.", "Energies are from the valence-band top, and states are counted down to −12 eV, or −17 for Ba 5p. A shell may have gaps between its marks, so its centre is a mean and needn't be a level. Weight in a distant band can pull a mark far out, and the centre too.", "In reality the 5f states of U are much changed by spin–orbit coupling and by correlation, which are left out, so their figures are only a rough guide.", "The shares of the highest filled and the lowest empty state are means over any states that are degenerate with them. Those within 0.3 eV can differ, since a flatter band nearby can outweigh that state.", "The rest of the states lies in shells that aren't named, such as most elements' outer s, or in no orbital, as between the atoms. Most metals' empty p shells aren't projected on, so their neighbours' counts and shares take in part of that weight.", "The empty d shell of Ba is projected on for the shares, and not for the counts.", "The d shells of Ba and U are wide enough to take in part of the neighbours' states, so their weight in the filled states can be too high.", "These states are calculated without spin–orbit coupling, which would split Ba 5p.", "The remaining notes are on the crystal's structure and ground state.", "Where empty 5f levels set the gap, that in r²SCAN can be far narrower than a hybrid functional's, and we haven't tested it against measurement.", "With spin–orbit coupling a gap in r²SCAN is usually too narrow, so it needn't be nearer the real one than the gap without."], "caution": "The crystal's structure or ground state is in some doubt; see the notes after the results.", "values": {"filled_shells": {"Ba 5p": {"electrons_per_atom": 5.9, "centre_eV": -10.05, "lower_mark_eV": -10.2, "upper_mark_eV": -9.1}, "U 6d": {"electrons_per_atom": 1.6, "centre_eV": -3.48, "lower_mark_eV": -5.6, "upper_mark_eV": -1.9}, "U 5f": {"electrons_per_atom": 2.6, "centre_eV": -1.78, "lower_mark_eV": -3.9, "upper_mark_eV": -0.5}, "P 3p": {"electrons_per_atom": 1.0, "centre_eV": -4.55, "lower_mark_eV": -5.3, "upper_mark_eV": -2.4}, "O 2p": {"electrons_per_atom": 4.8, "centre_eV": -2.3, "lower_mark_eV": -5.3, "upper_mark_eV": -0.3}, "F 2p": {"electrons_per_atom": 5.5, "centre_eV": -3.2, "lower_mark_eV": -4.3, "upper_mark_eV": -1.8}}, "shares_within_0.3_eV_of_the_valence_band_top_percent": {"O 2p": 91, "U 5f": 3, "Ba 5d": 1, "F 2p": 1, "the rest": 3}, "shares_within_0.3_eV_of_the_conduction_band_bottom_percent": {"U 5f": 95, "O 2p": 2, "F 2p": 1, "the rest": 1}, "shares_of_the_highest_filled_state_percent": {"O 2p": 93, "U 5f": 2, "Ba 5d": 1, "F 2p": 1, "the rest": 3}, "shares_of_the_lowest_empty_state_percent": {"U 5f": 98, "O 2p": 1, "the rest": 1}}, "structure": {"cell": {"a": 6.679, "b": 8.315, "c": 10.913, "beta": 92.6}, "sites": [["Ba", "4e", 0.1678, 0.2299, 0.4917], ["U", "4e", 0.393, 0.6153, 0.2634], ["P", "4e", 0.0908, 0.5378, 0.7338], ["O", "4e", 0.0464, 0.5371, 0.8686], ["O", "4e", 0.0942, 0.5139, 0.3484], ["O", "4e", 0.1483, 0.7075, 0.6893], ["O", "4e", 0.2607, 0.0829, 0.208], ["O", "4e", 0.3867, 0.5264, 0.1139], ["O", "4e", 0.4225, 0.706, 0.4116], ["F", "4e", 0.4424, 0.1586, 0.8225]], "relaxed_in": "r²SCAN", "starting_structure": "a measured one from the Crystallography Open Database"}, "ground_state": {"method": "r²SCAN", "program": "our DFT code", "energy_above_hull_meV_per_atom": 0, "magnetic_order": "none"}, "notes_on_the_results": {"notes": ["The highest energy at which Ba 5p holds most of the states is −9.86 eV, and the next band begins 2.45 eV above that.", "The remaining notes are on the crystal's structure and ground state.", "The ground state's band edges weren't searched for again with spin–orbit coupling, so its gap with that may be too wide."]}, "run_times": {"this_property": ["Our DFT code, r²SCAN single point with density of states, 2 runs (40 atoms, 36 k-points, 315-point k-mesh for the density of states): 1.8 to 2.1 min each on 16 vCPUs (AMD EPYC).", "Of these, the runs added for the analysis of the shells (methods run: r²SCAN) used 34 vCPU-minutes.", "Of these, the runs added for the analysis of the band edges (methods run: r²SCAN) used 28 vCPU-minutes.", "A calculation may also rest on runs that weren't added for it."]}}